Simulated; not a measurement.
{"formula": "AgZnInSe3", "space_group": "Cm", "property": "point defect", "of": {"defect": "N on Se's site", "site": ["Se", "2a", 0.1792, 0, 0.9424]}, "method": {"name": "r²SCAN+rVV10 supercell at one k-point, searched from several starting structures in PBEsol, corrected for its size, and set against HSE06's band edges", "program": "VASP 6.6.1, with our DFT code for the band edges and the permittivity, and pydefect 0.10.1 for the correction", "known_error": "Twenty-four acceptors' levels were 0.26 eV from measured ones on average, and mostly too deep; formation energies were 0.5 eV off for Schottky and Frenkel pairs, nearly all in halides, and a like calculation of neutral oxygen vacancies was 0.8 eV off."}, "notes": ["N₂ is taken as no richer than at 1000 K and 1 bar, and all else is at 0 K.", "Only the nearest neighbours are listed, so longer bonds may be left out.", "The remaining notes are on the crystal's structure and ground state.", "r²SCAN+rVV10 puts Cu's and Ag's filled d levels too high, so such a compound's gap is typically 0.6 to 1.1 eV too narrow, and can close."], "caution": "Some of these results are doubtful; see the notes after them.", "values": {"host_band_gap_eV": 0.95, "stable_charges": [0, -1], "transition_levels": [{"charges": "0/-1", "above_valence_band_eV": 0.11, "below_conduction_band_eV": 0.84, "kind": "shallow acceptor"}], "formation_energy_with_fermi_level_at_valence_band_top_eV": {"0": 3.15, "-1": 3.26}, "formation_energy_with_fermi_level_in_mid_gap_eV": 2.79, "growth_for_these_energies": {"favours_the_defect": "most", "chemical_potentials_from_elements_at_0_K_eV": {"N": -1.03, "Se": -0.49}, "in_equilibrium_with": ["the phases into which the crystal would decompose, in its place", "elemental Ag", "N₂ gas at 1000 K and 1 bar", "solid ZnSe from the Materials Project", "solid AgInSe₂ from the Materials Project", "solid ZnIn₂Se₄ from the Materials Project"]}}, "structure": {"cell": {"a": 13.861, "b": 4.132, "c": 5.985, "beta": 115.6}, "sites": [["Ag", "2a", 0, 0, 0], ["Zn", "2a", 0.3405, 0, 0.3465], ["In", "2a", 0.6696, 0, 0.6629], ["Se", "2a", 0.1792, 0, 0.9424], ["Se", "2a", 0.496, 0, 0.2661], ["Se", "2a", 0.8344, 0, 0.5642]], "relaxed_in": "r²SCAN+rVV10", "starting_structure": "a calculated one, made by putting other elements into a structure from the Materials Project or the Crystallography Open Database and relaxing it with the learned potential PET-OMat"}, "ground_state": {"method": "r²SCAN+rVV10", "program": "our DFT code", "energy_above_hull_meV_per_atom": 18, "magnetic_order": "none"}, "notes_on_the_results": {"notes": ["Charges from +1 to −1 were calculated, in a supercell of 48 atoms whose images lie 10.2 Å apart. There, at one mean-value k-point, away from Γ, VASP relaxed 13 defect structures with PBEsol, and then, with r²SCAN+rVV10, the best at each charge that the defect held. A relaxation stops, often at its first step in the second functional, once it is predicted to gain under 4 meV more in the first or 8 meV in the second, and that gain is counted. One that runs out of steps may have up to 50 meV left. The size correction (after Kumagai and Oba) uses a static permittivity of 9.7 to 10.5 by axis, from our DFT code's perturbation theory with r²SCAN. That functional gives this crystal a direct gap of only 0.42 eV, so the permittivity is a rough one, from a coarse k-mesh that avoids the points of high symmetry. Of three sites it is on the one that is lowest at a charge of −1, by 0.13 and 0.49 eV in PBEsol. Its other charges were started only there, and on another site its levels may differ.", "Aligned by the mean electrostatic potential, HSE06's valence-band top lies 0.36 eV below r²SCAN+rVV10's, and its conduction-band bottom 0.24 eV above r²SCAN+rVV10's, whose gap is 0.36 eV with the supercell's settings. Unless it is said below, a deep level stays put while those edges move, so its depth changes by that edge's shift.", "The level (0/−1) is shallow: no deeper state of its hole was found by a search that began in PBEsol, and a hydrogen-like model with a calculated band mass of 0.82 free-electron masses binds it by roughly 0.11 eV.", "At a charge of −1, it has 1 Zn at 1.96 Å, 2 In at 2.14 Å and 1 Ag at 2.25 Å, where Se had 1 Zn at 2.48 Å, 2 In at 2.63 Å and 1 Ag at 2.65 Å.", "These energies put the crystal 18 meV per atom above its competing phases of other formulas, which is within the functional's error, so it is taken as level with them, which narrows the chemical potentials' range or fixes them."]}, "run_times": {"this_property": ["Our DFT code, r²SCAN single point, 2 runs (6 atoms): 14 s (64 k-points) and 22 s (243 k-points) on 4 vCPUs (AMD EPYC).", "Our DFT code, r²SCAN single point with band energies (6 atoms, 144 k-points, bands at 283 k-points): 15 s on 16 vCPUs (AMD EPYC).", "Our DFT code, r²SCAN single point with band energies, 2 runs (6 atoms): 9 s (135 k-points, bands at 4 k-points) and 14 s (144 k-points, bands at 10 k-points) on 4 vCPUs (AMD EPYC).", "Our DFT code, HSE06 single point with band energies (6 atoms, 135 k-points, bands at 1 k-point): 85 s on 16 vCPUs (AMD EPYC).", "Our DFT code, HSE06 single point (6 atoms, 135 k-points): 72 s on 16 vCPUs (AMD EPYC).", "Our DFT code, r²SCAN DFPT permittivity and Born charges with their ground state (6 atoms, 48 k-points): 2.8 min on 4 vCPUs (AMD EPYC).", "Our DFT code, r²SCAN DFPT Γ-point phonons with their ground state (6 atoms, 48 k-points): 4.2 min on 16 vCPUs (AMD EPYC).", "pydefect, finite-size charge corrections, 12 runs: 2 to 3 s each on 4 vCPUs, summing to 26 s.", "Its runs, timed or not, include those on the perfect crystal, and any on an element, but not those behind its hull of competing phases."]}}